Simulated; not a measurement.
{"formula": "Mg2Zr3TaN6", "space_group": "C2/m", "property": "Bader charges", "method": {"name": "r²SCAN, with Bader's analysis of the density", "program": "our DFT code", "known_error": "In our tests on over 100 crystals, our DFT code's and VASP's mean charges of an element differed by 0.01 e in the median, and by about 0.3 e at most, in perchlorates, where our DFT code's match a calculation with all the electrons."}, "notes": ["A Bader charge is not an oxidation state: in a salt it's usually smaller, and in an alloy it also counts how the atoms share the space.", "Our own script averages the atoms' charges, and gives any maximum of the density on a bond between two like atoms of a non-metal or metalloid to those atoms.", "Electrons between the atoms, as in an electride, count as an atom's unless the density has a maximum there.", "The values leave out spin–orbit coupling."], "values": {"mean_charges_e": {"Mg": 1.73, "Zr": 2.08, "Ta": 2.27, "N": -1.99}, "mean_basin_volumes_Å3": {"Mg": 4.6, "Zr": 11.0, "Ta": 10.8, "N": 13.5}}, "structure": {"cell": {"a": 5.497, "b": 9.517, "c": 5.454, "beta": 109.68}, "sites": [["Mg", "4g", 0, 0.1663, 0], ["Zr", "2c", 0, 0, 0.5], ["Zr", "4h", 0, 0.3288, 0.5], ["Ta", "2b", 0, 0.5, 0], ["N", "4i", 0.2556, 0, 0.2461], ["N", "8j", 0.2434, 0.3363, 0.2392]], "relaxed_in": "r²SCAN", "starting_structure": "a calculated one from the Alexandria database"}, "ground_state": {"method": "r²SCAN", "program": "our DFT code", "energy_above_hull_meV_per_atom": 69, "magnetic_order": "none"}, "run_times": {"this_property": ["Our DFT code, r²SCAN single point with Bader charges (12 atoms, 9×9×9 k-mesh): 14 s on 16 vCPUs (AMD EPYC)."]}}